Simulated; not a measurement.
{"formula": "SrRu2O6", "space_group": "P-31m", "property": "surface energy and band edges", "of": {"face": "(1 0 -1 1)", "termination": "2 O, with Ru at 0.49 Å beneath it as cut"}, "method": {"name": "r²SCAN on a slab, with HSE06 for the band edges that are marked so", "program": "dft", "known_error": "Magnets with a gap are untested, and on ten faces of other crystals ionisation energies were on average 0.8 eV too low in r²SCAN and 0.4 eV off in HSE06, and up to 1.7 and 1.1 too low."}, "notes": ["The slab was started in the crystal's magnetic order, and no other was tried at the face.", "The band edges are the crystal's own, and leave out the face's states in the gap.", "The moments are sizes, for each element's outermost atoms, however deep those lie. Each is within a sphere whose radius is about 0.4 of its atom's shortest bond, so a change in that bond at the face changes the value by that alone.", "The cut breaks 5.5 Ru–O (1.94 Å) and 5.5 Sr–O (2.53 Å) bonds per nm², for the two new faces together.", "The slab's atoms weren't shaken in DFT, so any distortion that orders the orbitals at the face may have been missed. In our tests with a U on six faces whose ions have a choice of orbitals, shaking lowered two surface energies, by 12 and 23%.", "The slab is bare and stoichiometric. A learned potential (PET-OMat) chose its cut and starting positions, from which r²SCAN relaxed it, with its middle held. A reconstruction may have been missed.", "The remaining notes are on the crystal's structure and ground state.", "r²SCAN can choose the wrong magnetic order, or give one to a crystal that really has none."], "caution": "The crystal's structure or ground state is in some doubt; see the notes after the results.", "values": {"surface_energy_J_per_m2": 0.88, "ionisation_energy_eV": 6.07, "electron_affinity_eV": 5.0, "ionisation_energy_hse06_eV": 7.13, "electron_affinity_hse06_eV": 4.78, "gap_at_face_eV": 0.5, "filled_surface_states_above_valence_top_eV": 0.57, "tensile_surface_stress_averaged_over_directions_N_per_m": 0.4, "outer_atoms_move_out_from_slab_middle_A": {"O": {"least": -0.08, "greatest": 0.25}}, "moment_within_spheres_of_topmost_atoms_μB": {"Ru": 0.34}, "their_moment_within_spheres_in_the_crystal_μB": {"Ru": 1.41}}, "structure": {"cell": {"a": 5.216, "c": 5.254}, "sites": [["Sr", "1a", 0, 0, 0], ["Ru", "2d", "1/3", "2/3", 0.5], ["O", "6k", 0.379, 0, 0.2998]], "relaxed_in": "r²SCAN", "starting_structure": "a calculated one from the Materials Project", "slab": {"atoms": 108, "thickness_A": 20.6, "surface_cell": {"a": 5.22, "b": 13.86, "gamma": 90.0}}}, "ground_state": {"method": "r²SCAN", "program": "dft", "energy_above_hull_meV_per_atom": 0, "magnetic_order": "antiferromagnetic"}, "notes_on_the_results": {"notes": ["The remaining notes are on the crystal's structure and ground state.", "Without a U, the gap in r²SCAN of a compound with moments on an open d shell can be several times too narrow.", "The ground state leaves out spin–orbit coupling, which is strong on Ru, and can change or remove the moments, and with them the order and any gap."]}, "run_times": {"this_property": ["The learned potential PET-OMat, first guess at the structure, which DFT may not use (18 atoms): 7 s on 4 vCPUs (AMD EPYC).", "The learned potential PET-OMat, screening and relaxations of candidate slabs, 4 runs: from 54 s (at most 96 atoms, 1 face) to 6.8 min (at most 200 atoms, 5 faces) on 16 vCPUs, summing to 15 min.", "r²SCAN relaxation in a fixed cell, 6 runs (spin-polarised, cell with vacuum): from 4.0 min (36 atoms, 8 k-points, 7 steps) to 36 min (90 atoms, 15 k-points, 5 steps) on 16 vCPUs (AMD EPYC), summing to 98 min.", "r²SCAN single point, 13 runs (spin-polarised): from 13 s (18 atoms, 144 k-points) to 18 min (108 atoms, 18 k-points, cell with vacuum) on 16 vCPUs, summing to 59 min.", "r²SCAN single point with band energies, 3 runs (bands at 22 k-points, spin-polarised, cell with vacuum): from 8.7 min (72 atoms, 24 k-points) to 33 min (90 atoms, 18 k-points) on 16 vCPUs (AMD EPYC), summing to 71 min.", "r²SCAN single point with band energies (18 atoms, 32 k-points, bands at 1 k-point, spin-polarised): 10 s on 4 vCPUs (AMD EPYC).", "HSE06 single point with band energies (18 atoms, 32 k-points, bands at 1 k-point, spin-polarised): 1.7 min on 16 vCPUs (AMD EPYC).", "HSE06 single point (72 atoms, 8 k-points, spin-polarised, cell with vacuum): 2.0 h on 32 vCPUs (AMD EPYC).", "HSE06 single point (36 atoms, 8 k-points, spin-polarised, cell with vacuum): 28 min on 16 vCPUs (AMD EPYC).", "HSE06 single point, unfinished (54 atoms, 8 k-points, spin-polarised, cell with vacuum): 10 h on 16 vCPUs (AMD EPYC).", "Together these used 296 vCPU-hours.", "These runs were for 3 cuts of its faces together."]}}